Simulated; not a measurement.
{"formula": "W2MoAl4Ge2", "space_group": "C2", "property": "Bader charges", "method": {"name": "r²SCAN, with Bader's analysis of the density", "program": "our DFT code", "known_error": "In our tests on over 100 crystals, our DFT code's and VASP's mean charges of an element differed by 0.01 e in the median, and by about 0.3 e at most, in perchlorates, where our DFT code's match a calculation with all the electrons."}, "notes": ["Sites are numbered by element in the order of the structure's list, and are given only where an element's atoms differ by 0.05 e or more.", "A Bader charge is not an oxidation state: in a salt it's usually smaller, and in an alloy it also counts how the atoms share the space.", "Our own script averages the atoms' charges, and gives any maximum of the density on a bond between two like atoms of a non-metal or metalloid to those atoms.", "Electrons between the atoms, as in an electride, count as an atom's unless the density has a maximum there.", "The values leave out spin–orbit coupling."], "values": {"mean_charges_e": {"W": -1.28, "Mo": -1.41, "Al": 1.43, "Ge": -0.87}, "charges_of_unlike_sites_e": {"Al1": 1.34, "Al2": 1.3, "Al3": 1.54}, "mean_basin_volumes_Å3": {"W": 22.8, "Mo": 22.6, "Al": 8.0, "Ge": 17.6}}, "structure": {"cell": {"a": 4.819, "b": 8.37, "c": 6.701, "beta": 90.81}, "sites": [["W", "4c", 0.2248, 0, 0.6544], ["Mo", "2a", 0, 0.2337, 0], ["Al", "2a", 0, 0.5654, 0], ["Al", "2a", 0, 0.9014, 0], ["Al", "4c", 0.2345, 0.3288, 0.6713], ["Ge", "4c", 0.2293, 0.6693, 0.6721]], "relaxed_in": "r²SCAN", "starting_structure": "a calculated one, made by putting other elements into a structure from the Materials Project or the Crystallography Open Database and relaxing it with the learned potential PET-OMat"}, "ground_state": {"method": "r²SCAN", "program": "our DFT code", "energy_above_hull_meV_per_atom": 55, "magnetic_order": "none"}, "run_times": {"this_property": ["Our DFT code, r²SCAN single point with Bader charges (9 atoms, 600 k-points): 18 s on 16 vCPUs (AMD EPYC)."]}}